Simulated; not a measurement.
{"formula": "Li3CaCuN2", "space_group": "Imma", "property": "electric field gradients and quadrupole couplings", "method": {"name": "r²SCAN", "program": "dft", "known_error": "In our tests on 74 crystals, 83 quadrupole couplings of various elements lay typically 10% from the measured ones, and within 25% four times in five, though small ones can be far off."}, "notes": ["The gradients are for atoms at rest. Vzz is the tensor's principal value of largest size. A coupling is the size of eQVzz/h, for the isotope's tabulated quadrupole moment Q (Stone, IAEA, INDC(NDS)-0833, 2021). A site's number counts its element's sites in the structure's order."], "caution": "Some of these results are doubtful; see the notes after them.", "structure": {"cell": {"a": 3.623, "b": 3.79, "c": 25.942}, "sites": [["Li", "4e", 0, 0.25, 0.0222], ["Li", "4e", 0, 0.25, 0.228], ["Li", "4e", 0, 0.25, 0.692], ["Ca", "4e", 0, 0.25, 0.1259], ["Cu", "4e", 0, 0.25, 0.5575], ["N", "4e", 0, 0.25, 0.3095], ["N", "4e", 0, 0.25, 0.9392]], "relaxed_in": "r²SCAN", "starting_structure": "a calculated one, made by putting other elements into a structure from the Materials Project or the Crystallography Open Database and relaxing it with the learned potential PET-OMat"}, "values": {"sites": {"Li1": {"Vzz_1e21_V_per_m2": 0.181, "asymmetry": 0.33, "isotope": "7Li", "quadrupole_coupling_size_MHz": 0.175, "highest_NQR_line_MHz": 0.089}, "Li2": {"Vzz_1e21_V_per_m2": 0.39, "asymmetry": 0.24, "isotope": "7Li", "quadrupole_coupling_size_MHz": 0.373, "highest_NQR_line_MHz": 0.188}, "Li3": {"Vzz_1e21_V_per_m2": -0.76, "asymmetry": 0.06, "isotope": "7Li", "quadrupole_coupling_size_MHz": 0.731, "highest_NQR_line_MHz": 0.366}, "Ca": {"Vzz_1e21_V_per_m2": 2.27, "asymmetry": 0.9, "isotope": "43Ca", "quadrupole_coupling_size_MHz": 2.24, "highest_NQR_line_MHz": 0.438}, "Cu": {"Vzz_1e21_V_per_m2": -10.8, "asymmetry": 0.08, "Vzz_axis": "along a (towards a neighbouring N)", "isotope": "63Cu", "quadrupole_coupling_size_MHz": 57.3, "highest_NQR_line_MHz": 28.7}, "N1": {"Vzz_1e21_V_per_m2": -0.77, "asymmetry": 1.0, "isotope": "14N", "quadrupole_coupling_size_MHz": 0.381, "highest_NQR_line_MHz": 0.381}, "N2": {"Vzz_1e21_V_per_m2": 2.39, "asymmetry": 0.27, "isotope": "14N", "quadrupole_coupling_size_MHz": 1.18, "highest_NQR_line_MHz": 0.965}}}, "ground_state": {"method": "r²SCAN", "program": "dft", "energy_above_hull_meV_per_atom": 28, "magnetic_order": "none"}, "notes_on_the_results": {"notes": ["By Löwdin's projections, Cu's d orbitals hold 9.60 electrons, and dxy + dx²−y² − (dxz + dyz)/2 − dz² is +0.31, with z along the axis of Vzz. These counts move charge from anions to cations, so they compare only between sites with like neighbours, and to about 0.03 electron. A positive imbalance makes Vzz more positive, but uneven p orbitals, which aren't counted, often outweigh it.", "Where the asymmetry is near 1, Vzz's sign and axis say little.", "The remaining notes are on the crystal's structure and ground state.", "In r²SCAN, a gap as narrow as this crystal's is often half the real one, or less."]}, "run_times": {"this_property": ["r²SCAN single point with electric field gradients (14 atoms, 200 k-points): 21 s on 4 vCPUs (Intel Xeon).", "r²SCAN single point (14 atoms, 200 k-points): 38 s on 4 vCPUs (Intel Xeon).", "Together these used 3.9 vCPU-minutes."]}}